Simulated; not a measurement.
{"series": "Responses to fields and strains: ZrO2 with 4 Ce on cation sites, in a cell of 32 formula units, as a (001) film", "what_changes": "the strain", "about": "These values are gathered from the members' own records, and the series may have further members that aren't given here. A pair of members is compared in the methods that have both. The methods disagree on it if two put it in opposite orders, each by more than any stated margin, and it's otherwise too close to tell if one is within that margin. Signs are counted likewise. A percentage is null where the mean size is within the margin. Agreement between methods doesn't show that they're right.", "quantities": [{"quantity": "the polar phase's static permittivity normal to the film", "methods_and_checks": ["DFT, for one domain at 0 K, from structures that the learned potential PET-MAD proposed. Each functional has its own relaxations. Against measurements, the static permittivity of stress-free cells in r²SCAN+rVV10 had errors of −31 to +145% (8 values) in HfO2 and its alloys and −11 to +27% (6 values) in ZrO2 and its alloys."], "members": [{"member": "-2%", "r²SCAN+rVV10": 30.9, "r²SCAN": 31.4, "PBEsol": 32.4, "LDA": 32.3}, {"member": "0%", "r²SCAN+rVV10": 31.6, "r²SCAN": 32.5, "PBEsol": 32.8, "LDA": 31.3}, {"member": "2%", "r²SCAN+rVV10": 33.6, "r²SCAN": 35.2, "PBEsol": 34.6, "LDA": 32.0}], "agreement": {"margin": 0.3, "all methods": {"on_each_member's_sign": {"agree": 3, "disagree": 0}, "on_each_pair's_order": {"agree": 1, "disagree": 1, "too_close_to_tell": 1}}, "r²SCAN against r²SCAN+rVV10": {"on_each_member's_sign": {"agree": 3, "disagree": 0}, "on_each_pair's_order": {"agree": 3, "disagree": 0}, "mean_difference": 1.0, "mean_absolute_difference_as_percent_of_the_mean_size": 3.1, "mean_absolute_difference_in_changes_between_members_as_percent_of_their_mean_size": 40.7}, "PBEsol against r²SCAN+rVV10": {"on_each_member's_sign": {"agree": 3, "disagree": 0}, "on_each_pair's_order": {"agree": 3, "disagree": 0}, "mean_difference": 1.23, "mean_absolute_difference_as_percent_of_the_mean_size": 3.9, "mean_absolute_difference_in_changes_between_members_as_percent_of_their_mean_size": 18.5}, "LDA against r²SCAN+rVV10": {"on_each_member's_sign": {"agree": 3, "disagree": 0}, "on_each_pair's_order": {"agree": 1, "disagree": 1, "too_close_to_tell": 1}, "mean_difference": -0.167, "mean_absolute_difference_as_percent_of_the_mean_size": 3.4, "mean_absolute_difference_in_changes_between_members_as_percent_of_their_mean_size": 111.1}}}, {"quantity": "the polar phase's e33, in C/m²", "methods_and_checks": ["DFT, for one domain at 0 K, from structures that the learned potential PET-MAD proposed. Each functional has its own relaxations. Signs are for an axis along the polarisation, as counted from the fluorite structure. This quantity wasn't checked against measurements in HfO2 or ZrO2."], "members": [{"member": "-2%", "r²SCAN+rVV10": -1.08, "r²SCAN": -0.81, "PBEsol": -0.92, "LDA": -1.16}, {"member": "0%", "r²SCAN+rVV10": -1.82, "r²SCAN": -1.58, "PBEsol": -1.65, "LDA": -1.87}, {"member": "2%", "r²SCAN+rVV10": -2.5, "r²SCAN": -2.36, "PBEsol": -2.35, "LDA": -2.53}], "agreement": {"margin": 0.015, "all methods": {"on_each_member's_sign": {"agree": 3, "disagree": 0}, "on_each_pair's_order": {"agree": 3, "disagree": 0}}, "r²SCAN against r²SCAN+rVV10": {"on_each_member's_sign": {"agree": 3, "disagree": 0}, "on_each_pair's_order": {"agree": 3, "disagree": 0}, "mean_difference": 0.217, "mean_absolute_difference_as_percent_of_the_mean_size": 12.0, "mean_absolute_difference_in_changes_between_members_as_percent_of_their_mean_size": 9.2}, "PBEsol against r²SCAN+rVV10": {"on_each_member's_sign": {"agree": 3, "disagree": 0}, "on_each_pair's_order": {"agree": 3, "disagree": 0}, "mean_difference": 0.16, "mean_absolute_difference_as_percent_of_the_mean_size": 8.9, "mean_absolute_difference_in_changes_between_members_as_percent_of_their_mean_size": 1.4}, "LDA against r²SCAN+rVV10": {"on_each_member's_sign": {"agree": 3, "disagree": 0}, "on_each_pair's_order": {"agree": 3, "disagree": 0}, "mean_difference": -0.0533, "mean_absolute_difference_as_percent_of_the_mean_size": 3.0, "mean_absolute_difference_in_changes_between_members_as_percent_of_their_mean_size": 3.5}}}, {"quantity": "the polar phase's d33 with its plane clamped, in pm/V", "methods_and_checks": ["DFT, for one domain at 0 K, from structures that the learned potential PET-MAD proposed. Each functional has its own relaxations. Signs are for an axis along the polarisation, as counted from the fluorite structure. This quantity wasn't checked against measurements in HfO2 or ZrO2."], "members": [{"member": "-2%", "r²SCAN+rVV10": -2.7, "r²SCAN": -2.0, "PBEsol": -2.33, "LDA": -2.78}, {"member": "0%", "r²SCAN+rVV10": -5.0, "r²SCAN": -4.27, "PBEsol": -4.63, "LDA": -5.02}, {"member": "2%", "r²SCAN+rVV10": -7.65, "r²SCAN": -7.16, "PBEsol": -7.37, "LDA": -7.71}], "agreement": {"margin": 0.05, "all methods": {"on_each_member's_sign": {"agree": 3, "disagree": 0}, "on_each_pair's_order": {"agree": 3, "disagree": 0}}, "r²SCAN against r²SCAN+rVV10": {"on_each_member's_sign": {"agree": 3, "disagree": 0}, "on_each_pair's_order": {"agree": 3, "disagree": 0}, "mean_difference": 0.64, "mean_absolute_difference_as_percent_of_the_mean_size": 12.5, "mean_absolute_difference_in_changes_between_members_as_percent_of_their_mean_size": 4.8}, "PBEsol against r²SCAN+rVV10": {"on_each_member's_sign": {"agree": 3, "disagree": 0}, "on_each_pair's_order": {"agree": 3, "disagree": 0}, "mean_difference": 0.34, "mean_absolute_difference_as_percent_of_the_mean_size": 6.6, "mean_absolute_difference_in_changes_between_members_as_percent_of_their_mean_size": 1.8}, "LDA against r²SCAN+rVV10": {"on_each_member's_sign": {"agree": 3, "disagree": 0}, "on_each_pair's_order": {"agree": 3, "disagree": 0}, "mean_difference": -0.0533, "mean_absolute_difference_as_percent_of_the_mean_size": 1.0, "mean_absolute_difference_in_changes_between_members_as_percent_of_their_mean_size": 1.2}}}, {"quantity": "the monoclinic phase's static permittivity normal to the film, with its long axis (when stress-free) along the film's normal and its twofold axis in the film's plane", "methods_and_checks": ["DFT, for one domain at 0 K, from structures that the learned potential PET-MAD proposed. Each functional has its own relaxations. Against measurements, the static permittivity of stress-free cells in r²SCAN+rVV10 had errors of −31 to +145% (8 values) in HfO2 and its alloys and −11 to +27% (6 values) in ZrO2 and its alloys."], "members": [{"member": "-2%", "note": "In every method the monoclinic cell lies 40 to 45% of the way from the pure phase to the tetragonal phase, so its permittivity can be far from an undistorted one's.", "r²SCAN+rVV10": 19.4, "r²SCAN": 19.7, "PBEsol": 20.5, "LDA": 19.7}, {"member": "0%", "r²SCAN+rVV10": 18.4, "r²SCAN": 18.7, "PBEsol": 18.9, "LDA": 17.8}], "agreement": {"margin": 0.2, "all methods": {"on_each_member's_sign": {"agree": 2, "disagree": 0}, "on_each_pair's_order": {"agree": 1, "disagree": 0}}, "r²SCAN against r²SCAN+rVV10": {"on_each_member's_sign": {"agree": 2, "disagree": 0}, "on_each_pair's_order": {"agree": 1, "disagree": 0}, "mean_difference": 0.3, "mean_absolute_difference_as_percent_of_the_mean_size": 1.6, "mean_absolute_difference_in_changes_between_members_as_percent_of_their_mean_size": 0.0}, "PBEsol against r²SCAN+rVV10": {"on_each_member's_sign": {"agree": 2, "disagree": 0}, "on_each_pair's_order": {"agree": 1, "disagree": 0}, "mean_difference": 0.8, "mean_absolute_difference_as_percent_of_the_mean_size": 4.2, "mean_absolute_difference_in_changes_between_members_as_percent_of_their_mean_size": 60.0}, "LDA against r²SCAN+rVV10": {"on_each_member's_sign": {"agree": 2, "disagree": 0}, "on_each_pair's_order": {"agree": 1, "disagree": 0}, "mean_difference": -0.15, "mean_absolute_difference_as_percent_of_the_mean_size": 2.4, "mean_absolute_difference_in_changes_between_members_as_percent_of_their_mean_size": 90.0}}}, {"quantity": "the tetragonal phase's static permittivity normal to the film, with its fourfold axis in the film's plane", "methods_and_checks": ["DFT, for one domain at 0 K, from structures that the learned potential PET-MAD proposed. Each functional has its own relaxations. Against measurements, the static permittivity of stress-free cells in r²SCAN+rVV10 had errors of −31 to +145% (8 values) in HfO2 and its alloys and −11 to +27% (6 values) in ZrO2 and its alloys."], "members": [{"member": "0%", "r²SCAN+rVV10": 65.3, "r²SCAN": 78.1, "PBEsol": 70.0, "LDA": 52.6}, {"member": "2%", "note": "In every method the tetragonal cell has distorted with the cell's own period, and only 0% of the Hf and Zr that could have eight bonds keep them. That can halve its permittivity.", "r²SCAN+rVV10": 22.6, "r²SCAN": 22.9, "PBEsol": 22.8, "LDA": 21.8}], "agreement": {"margin": 0.5, "all methods": {"on_each_member's_sign": {"agree": 2, "disagree": 0}, "on_each_pair's_order": {"agree": 1, "disagree": 0}}, "r²SCAN against r²SCAN+rVV10": {"on_each_member's_sign": {"agree": 2, "disagree": 0}, "on_each_pair's_order": {"agree": 1, "disagree": 0}, "mean_difference": 6.55, "mean_absolute_difference_as_percent_of_the_mean_size": 14.9, "mean_absolute_difference_in_changes_between_members_as_percent_of_their_mean_size": 29.3}, "PBEsol against r²SCAN+rVV10": {"on_each_member's_sign": {"agree": 2, "disagree": 0}, "on_each_pair's_order": {"agree": 1, "disagree": 0}, "mean_difference": 2.45, "mean_absolute_difference_as_percent_of_the_mean_size": 5.6, "mean_absolute_difference_in_changes_between_members_as_percent_of_their_mean_size": 10.5}, "LDA against r²SCAN+rVV10": {"on_each_member's_sign": {"agree": 2, "disagree": 0}, "on_each_pair's_order": {"agree": 1, "disagree": 0}, "mean_difference": -6.75, "mean_absolute_difference_as_percent_of_the_mean_size": 15.4, "mean_absolute_difference_in_changes_between_members_as_percent_of_their_mean_size": 27.9}}}]}